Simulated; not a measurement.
{"material": "amorphous Ti₀.₈Al₀.₂O₁.₉ on GaN", "family": "amorphous insulators on GaN and silicon carbide", "design": {"channel": "GaN", "host": "Ti", "guest": "Al", "share": 0.2, "nitrogen": 0}, "what": "one cell of amorphous Ti₀.₈Al₀.₂O₁.₉", "formula": "Al8Ti32O76", "method": "Quenched from the melt with the learned potential PET-MAD, which also gave the vibrations, and relaxed with its cell in r²SCAN (our DFT code). The gap with vibrations is from one snapshot, so its difference from the gap at rest is noisy. A gap is at Γ. It passes over one filled level for every 20 anions, and up to as many empty ones that are spread over fewer than ten atoms. The number of empty levels that are passed over is 3 in r²SCAN, 3 in HSE06, and in dielectric-dependent PBE0 3 at rest and 4 in the snapshot. So those four gaps may not all end on the same level. With 3 empty levels passed over in each, and the same filled ones, the gaps would be 3.34, 4.57, 5.30 and 4.98 eV. Our DFT code is version 0.2.0, and VASP is version 6.6.1, in our patched build r10. PET-MAD gives forces in two ways, as the gradient of its energy and by a quicker direct prediction, which needn't agree with it. This cell was quenched with the gradient, and the glasses in the method's own check against measurements with the direct forces. The optical permittivity is from r²SCAN in VASP.", "check_against_measurements": {"summary": "Barriers for holes were compared with 18 photoemission values from three groups, mostly of simple oxides on GaN. A change of insulator within one group's values was 0.63 eV off, against 1.03 eV for predicting no change, but among the metal oxides alone it was hardly better than predicting no change. Barriers for electrons failed the same check (1.6 eV off, no better than no change), and oxynitrides, the interface's own dipole and the other properties are unchecked.", "properties": {"barrier for holes": {"bar": "missed, with an error in a change of 0.63 eV, where 0.5 was allowed and predicting no change gives 1.03", "least_change_taken_as_resolved": "0.65 eV"}}, "failed": {"barrier for electrons": "an error in a change of 1.63 eV, against a bar of 0.50 and 1.60 for predicting no change"}}, "known_limit": "Against 12 measured cases on GaN and SiC, ten of this method's conduction edges were within about 0.8 eV, as often high as low. MgO's was about 3 eV too low, and that of an oxide of Al and Ti 1.5 eV too high. So a change in the barrier for electrons between insulators was no better than predicting none.", "caveats": ["By our own rule, a cell is partly crystallised if its cations' strongest Bragg peak is over half a perfect crystal's. Glassy ones have 0.15 to 0.4 of it, and some lie between.", "The hybrid's gaps of these glasses can miss those of real films by about 2 eV either way. Silica's is 9.9 eV against a measured 8.9 (Afanas'ev and Stesmans, 2000), and MgO's barriers on GaN are 2.3 eV for holes and 0.1 for electrons, against a measured 1.2 and 2.8 (Supardan and colleagues, 2019)."], "quench_ps": 13.8, "partly_crystallised": false, "density_g_cm3": 3.129, "optical_permittivity_zz": 4.07, "gap_ev": {"r2scan": 3.338, "hse06": 4.569, "dielectric_dependent_pbe0": 5.297, "dielectric_dependent_pbe0_with_vibrations": 5.043}, "cations": {"Al": {"anions_around": 4.625, "median_bond_angstrom": 1.811}, "Ti": {"anions_around": 5.188, "median_bond_angstrom": 1.902}}, "largest_force_left_ev_angstrom": 0.042, "structure_from_learned_potential": {"lattice_angstrom": [[11.818, 0.0, 0.0], [0.0, 11.818, 0.0], [0.0, 0.0, 11.818]], "sites_fractional": [["O", 0.8065, 0.1049, 0.2239], ["O", 0.4756, 0.6004, 0.852], ["O", 0.1488, 0.3031, 0.1505], ["O", 0.3058, 0.8774, 0.8136], ["O", 0.715, 0.0483, 0.9161], ["O", 0.2071, 0.8812, 0.3066], ["O", 0.5399, 0.3228, 0.6676], ["Ti", 0.8227, 0.7682, 0.7097], ["O", 0.6618, 0.4428, 0.8114], ["O", 0.472, 0.7628, 0.6717], ["O", 0.0067, 0.5528, 0.9362], ["O", 0.0572, 0.0736, 0.8599], ["O", 0.5093, 0.5519, 0.5885], ["O", 0.4583, 0.034, 0.6967], ["Ti", 0.771, 0.7639, 0.3623], ["O", 0.8935, 0.8234, 0.5874], ["Ti", 0.1995, 0.9354, 0.447], ["Ti", 0.952, 0.6926, 0.9305], ["O", 0.1191, 0.8838, 0.6992], ["O", 0.8914, 0.7256, 0.0781], ["O", 0.4409, 0.9092, 0.138], ["Ti", 0.1091, 0.3444, 0.2995], ["Ti", 0.4169, 0.0665, 0.0922], ["Ti", 0.5809, 0.5853, 0.2304], ["Ti", 0.3718, 0.4824, 0.3773], ["O", 0.645, 0.5102, 0.3801], ["Ti", 0.5285, 0.1722, 0.6295], ["O", 0.7279, 0.4438, 0.5854], ["O", 0.5845, 0.0552, 0.1018], ["Al", 0.0262, 0.4559, 0.8259], ["Ti", 0.8772, 0.4348, 0.5996], ["Ti", 0.29, 0.352, 0.1259], ["O", 0.1148, 0.6157, 0.4908], ["O", 0.807, 0.1012, 0.4978], ["O", 0.9769, 0.24, 0.3029], ["O", 0.5156, 0.6441, 0.1022], ["Al", 0.4252, 0.3945, 0.594], ["O", 0.7203, 0.5668, 0.1663], ["O", 0.8908, 0.2689, 0.5918], ["O", 0.2668, 0.0734, 0.438], ["Ti", 0.518, 0.4029, 0.8221], ["O", 0.1043, 0.4818, 0.6992], ["Al", 0.2539, 0.819, 0.6816], ["O", 0.9071, 0.5775, 0.5533], ["O", 0.1519, 0.1273, 0.6408], ["Al", 0.8208, 0.1566, 0.6628], ["O", 0.5172, 0.4403, 0.9861], ["O", 0.7135, 0.6453, 0.6902], ["O", 0.6985, 0.8716, 0.7217], ["Ti", 0.2231, 0.813, 0.9419], ["Ti", 0.2352, 0.1915, 0.5279], ["Ti", 0.5854, 0.9039, 0.1662], ["Al", 0.4286, 0.6183, 0.709], ["O", 0.2936, 0.0867, 0.1805], ["O", 0.9321, 0.4059, 0.4443], ["O", 0.6708, 0.8375, 0.0347], ["O", 0.5764, 0.1537, 0.4883], ["Ti", 0.9827, 0.5683, 0.4153], ["O", 0.3096, 0.4733, 0.0422], ["O", 0.6006, 0.9346, 0.5314], ["Ti", 0.1925, 0.5575, 0.6056], ["Ti", 0.0673, 0.0235, 0.7168], ["O", 0.3788, 0.0601, 0.9492], ["O", 0.6737, 0.149, 0.706], ["O", 0.5459, 0.2548, 0.8802], ["O", 0.8871, 0.4444, 0.7612], ["Ti", 0.4172, 0.5881, 0.9949], ["Al", 0.9447, 0.1397, 0.1895], ["O", 0.2759, 0.6664, 0.6879], ["O", 0.6044, 0.9804, 0.3022], ["O", 0.6881, 0.7093, 0.4741], ["O", 0.085, 0.7657, 0.9075], ["O", 0.5369, 0.4327, 0.2064], ["Ti", 0.6516, 0.5699, 0.5355], ["O", 0.8977, 0.6782, 0.3461], ["Al", 0.6897, 0.1497, 0.1547], ["O", 0.5401, 0.9042, 0.8466], ["Ti", 0.8758, 0.2572, 0.4277], ["O", 0.2829, 0.8573, 0.5437], ["O", 0.7994, 0.9122, 0.4009], ["Ti", 0.9032, 0.9592, 0.5172], ["O", 0.3667, 0.2469, 0.5881], ["O", 0.198, 0.9082, 0.0533], ["O", 0.1625, 0.293, 0.438], ["O", 0.9084, 0.6576, 0.7763], ["O", 0.6001, 0.2452, 0.2274], ["Ti", 0.6639, 0.0266, 0.4334], ["O", 0.3908, 0.4572, 0.7309], ["O", 0.9156, 0.0369, 0.6668], ["Ti", 0.9799, 0.2003, 0.9079], ["O", 0.305, 0.478, 0.5234], ["Ti", 0.7466, 0.6921, 0.0788], ["O", 0.9439, 0.1917, 0.0514], ["O", 0.31, 0.6986, 0.9869], ["O", 0.7583, 0.6209, 0.9381], ["O", 0.6937, 0.2465, 0.0337], ["O", 0.7405, 0.2992, 0.3864], ["Ti", 0.1828, 0.9784, 0.188], ["Ti", 0.5531, 0.3214, 0.0739], ["Ti", 0.6031, 0.357, 0.3428], ["Ti", 0.6964, 0.8996, 0.889], ["O", 0.8386, 0.8321, 0.8635], ["Al", 0.4139, 0.9814, 0.8328], ["O", 0.059, 0.3223, 0.8765], ["O", 0.4751, 0.375, 0.4353], ["O", 0.0449, 0.9693, 0.4732], ["O", 0.6697, 0.7631, 0.2376], ["O", 0.4395, 0.6018, 0.3271], ["O", 0.8435, 0.2104, 0.8166], ["Ti", 0.5504, 0.8882, 0.6735], ["Ti", 0.6943, 0.1911, 0.8747], ["O", 0.4153, 0.2492, 0.0897], ["O", 0.0479, 0.0365, 0.2041], ["Ti", 0.7707, 0.55, 0.8022], ["O", 0.2864, 0.4041, 0.2745], ["O", 0.0639, 0.4864, 0.3006]]}, "structure_after_r2scan": {"lattice_angstrom": [[11.63, 0.271, 0.165], [0.271, 11.397, -0.055], [0.165, -0.055, 11.873]], "sites_fractional": [["O", 0.8044, 0.1105, 0.2202], ["O", 0.4814, 0.5904, 0.8392], ["O", 0.1675, 0.3089, 0.1642], ["O", 0.3009, 0.9185, 0.7992], ["O", 0.7013, 0.0591, 0.9231], ["O", 0.2247, 0.8634, 0.2885], ["O", 0.5575, 0.3272, 0.6461], ["Ti", 0.8192, 0.7596, 0.7169], ["O", 0.6716, 0.3929, 0.8326], ["O", 0.4518, 0.7766, 0.6739], ["O", 0.0279, 0.5509, 0.9314], ["O", 0.0747, 0.0524, 0.8654], ["O", 0.5178, 0.5494, 0.5894], ["O", 0.4705, 0.0468, 0.7038], ["Ti", 0.7387, 0.7731, 0.3564], ["O", 0.9089, 0.8088, 0.6012], ["Ti", 0.2182, 0.9242, 0.4285], ["Ti", 0.9393, 0.6825, 0.9354], ["O", 0.1325, 0.8488, 0.7254], ["O", 0.8615, 0.6876, 0.082], ["O", 0.4386, 0.9236, 0.1548], ["Ti", 0.1085, 0.3495, 0.3054], ["Ti", 0.4133, 0.0998, 0.1071], ["Ti", 0.5148, 0.6211, 0.2123], ["Ti", 0.3747, 0.4936, 0.3701], ["O", 0.6619, 0.4881, 0.4114], ["Ti", 0.5512, 0.1725, 0.6189], ["O", 0.7497, 0.4472, 0.6332], ["O", 0.5835, 0.0726, 0.1354], ["Al", 0.037, 0.4467, 0.8245], ["Ti", 0.9132, 0.4362, 0.6115], ["Ti", 0.2994, 0.3842, 0.1445], ["O", 0.0998, 0.6216, 0.4789], ["O", 0.8335, 0.0974, 0.5027], ["O", 0.9968, 0.2217, 0.3054], ["O", 0.4493, 0.6717, 0.087], ["Al", 0.4285, 0.3945, 0.5838], ["O", 0.6414, 0.5274, 0.131], ["O", 0.916, 0.2664, 0.6065], ["O", 0.2972, 0.0589, 0.4283], ["Ti", 0.51, 0.392, 0.8169], ["O", 0.0812, 0.4781, 0.6785], ["Al", 0.2876, 0.8164, 0.6781], ["O", 0.8707, 0.5738, 0.5328], ["O", 0.175, 0.1044, 0.6359], ["Al", 0.8439, 0.1546, 0.6779], ["O", 0.4894, 0.4313, 0.9765], ["O", 0.7006, 0.652, 0.7001], ["O", 0.7019, 0.8893, 0.7226], ["Ti", 0.1884, 0.8351, 0.9037], ["Ti", 0.2557, 0.1777, 0.5224], ["Ti", 0.5834, 0.9103, 0.1687], ["Al", 0.4296, 0.6149, 0.7018], ["O", 0.2767, 0.0918, 0.1807], ["O", 0.9781, 0.3986, 0.461], ["O", 0.6595, 0.8337, 0.0355], ["O", 0.6085, 0.1822, 0.4645], ["Ti", 0.9688, 0.5728, 0.4028], ["O", 0.2834, 0.4932, 0.0378], ["O", 0.6073, 0.978, 0.5454], ["Ti", 0.1818, 0.5639, 0.5924], ["Ti", 0.0925, 0.0049, 0.7215], ["O", 0.3897, 0.084, 0.9629], ["O", 0.6923, 0.1543, 0.7022], ["O", 0.5297, 0.2349, 0.8466], ["O", 0.895, 0.4258, 0.7774], ["Ti", 0.3822, 0.5965, 0.9678], ["Al", 0.95, 0.1309, 0.1901], ["O", 0.2767, 0.6561, 0.6775], ["O", 0.6354, 0.9356, 0.3175], ["O", 0.6727, 0.7194, 0.4781], ["O", 0.0447, 0.7899, 0.9382], ["O", 0.4551, 0.4637, 0.2148], ["Ti", 0.6721, 0.5672, 0.5454], ["O", 0.8678, 0.6816, 0.3356], ["Al", 0.6917, 0.1743, 0.151], ["O", 0.5324, 0.9025, 0.848], ["Ti", 0.9128, 0.2436, 0.4434], ["O", 0.2808, 0.8406, 0.5344], ["O", 0.8131, 0.9045, 0.4174], ["Ti", 0.9226, 0.9441, 0.5261], ["O", 0.3858, 0.2378, 0.5811], ["O", 0.2226, 0.9053, 0.0298], ["O", 0.177, 0.2792, 0.4356], ["O", 0.9009, 0.6381, 0.7787], ["O", 0.6239, 0.292, 0.2364], ["Ti", 0.6913, 0.0289, 0.4309], ["O", 0.3868, 0.4444, 0.7263], ["O", 0.9403, 0.0271, 0.6725], ["Ti", 0.9929, 0.1907, 0.9119], ["O", 0.3017, 0.4798, 0.52], ["Ti", 0.7163, 0.6694, 0.0661], ["O", 0.9547, 0.1953, 0.0564], ["O", 0.2778, 0.7001, 0.9104], ["O", 0.7334, 0.6019, 0.9289], ["O", 0.6741, 0.2687, 0.0314], ["O", 0.784, 0.2979, 0.3979], ["Ti", 0.1911, 0.9626, 0.1716], ["Ti", 0.5649, 0.3859, 0.1007], ["Ti", 0.6284, 0.3337, 0.3841], ["Ti", 0.6875, 0.9079, 0.8928], ["O", 0.8266, 0.8209, 0.8699], ["Al", 0.4127, 0.0048, 0.8409], ["O", 0.0788, 0.3074, 0.8692], ["O", 0.4724, 0.3779, 0.4304], ["O", 0.0627, 0.9568, 0.4687], ["O", 0.6375, 0.7327, 0.2246], ["O", 0.4265, 0.6378, 0.3437], ["O", 0.8559, 0.1981, 0.8273], ["Ti", 0.5525, 0.8973, 0.6792], ["Ti", 0.6869, 0.213, 0.8692], ["O", 0.4216, 0.269, 0.1209], ["O", 0.0452, 0.0089, 0.1898], ["Ti", 0.7602, 0.5217, 0.79], ["O", 0.2527, 0.4457, 0.2927], ["O", 0.0265, 0.4869, 0.2809]]}, "run_times": ["r²SCAN and HSE06 on the channel's crystal in our DFT code (4 atoms): 11 s on 16 vCPUs (Intel Xeon).", "melt and quench of the insulator on the channel with PET-MAD, 10 runs (293 atoms): 1,345 to 2,714 s each on 16 vCPUs (AMD EPYC, Intel Xeon).", "r²SCAN relaxation of the stack in our DFT code, 10 runs (383 atoms): 422 to 1,247 s each on 16 vCPUs (AMD EPYC, Intel Xeon).", "melt, quench and vibrations of the glass with PET-MAD, on its energy's gradient, 6 runs (116 atoms): 3,878 to 4,154 s each on 4 vCPUs (AMD EPYC).", "r²SCAN relaxation of the glass in our DFT code, 6 runs (116 atoms): 166 to 371 s each on 16 vCPUs (AMD EPYC).", "levels of the glass in our DFT code, once with HSE06 and twice with dielectric-dependent PBE0, 6 runs (116 atoms): 384 to 989 s each on 16 vCPUs (AMD EPYC, Intel Xeon)."]}